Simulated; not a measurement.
{"formula": "LaMg3Ag2", "space_group": "C2/m", "property": "plasma frequency and Fermi velocity", "method": {"name": "r²SCAN", "program": "The DFT code and BoltzTraP2 26.3.1", "known_error": "In our tests on 28 metals, its plasma frequencies missed the measured ones by 13% in the median and were mostly too high, most of all in the magnets Fe and FeSn, at 1.7 and 2.6 times the measured."}, "notes": ["BoltzTraP2 interpolated the bands from 4591 irreducible k-points. The sums over the Fermi surface are at 300 K, without spin–orbit coupling. The plasma frequency is Drude's, unscreened. All electrons are taken to have one mean free path λ, which isn't calculated. Correlations that make electrons heavier are left out."], "values": {"plasma_frequency_eV": 3.75, "rms_fermi_velocity_1e5_m_per_s": 4.15, "resistivity_times_mean_free_path_1e-16_ohm_m2": 15.9, "lowest_plasma_frequency_eV": 3.03, "highest_plasma_frequency_eV": 4.35, "resistivity_times_mean_free_path_along_best_axis_1e-16_ohm_m2": 12.2, "resistivity_times_mean_free_path_along_worst_axis_1e-16_ohm_m2": 22.4}, "structure": {"cell": {"a": 16.324, "b": 4.631, "c": 8.531, "beta": 117.61}, "sites": [["La", "4i", 0.1441, 0, 0.0601], ["Mg", "4i", 0.0464, 0, 0.3768], ["Mg", "4i", 0.3108, 0, 0.5396], ["Mg", "4i", 0.3991, 0, 0.3034], ["Ag", "4i", 0.201, 0, 0.7113], ["Ag", "4i", 0.4785, 0, 0.8276]], "relaxed_in": "r²SCAN", "starting_structure": "a calculated one from the Alexandria database"}, "ground_state": {"method": "r²SCAN", "program": "dft", "energy_above_hull_meV_per_atom": 58, "magnetic_order": "none"}, "notes_on_the_results": {"notes": ["The plasma frequency is 4.35 eV along b, 3.75 at 16° from a and 3.03 at 16° from the normal to the ab plane, with a root mean square of 3.75. On their own k-mesh, these sums have 0.74 states per eV and atom at the Fermi level.", "The resistivity times λ is 12.2 × 10⁻¹⁶ Ω m² along b, 16.2 at 18° from a and 22.4 at 18° from the normal to the ab plane, with a harmonic mean of 15.9.", "The remaining notes are on the crystal's structure and ground state.", "The crystal lies 58 meV per atom above another structure of this formula, one from Alexandria in space group P6/mmm."]}, "run_times": {"this_property": ["r²SCAN single point with band energies, 13 runs (12 atoms, 200 k-points): from 16 s (bands at 85 k-points) to 88 s (bands at 1,148 k-points) on 16 vCPUs (Intel Xeon), summing to 9.2 min.", "BoltzTraP2, band interpolation and Boltzmann transport, 4 runs (12 atoms, 8 bands): from 3 s (85 irreducible k-points) to 12 s (1,566 irreducible k-points) on 4 vCPUs (Intel Xeon), summing to 23 s.", "BoltzTraP2, band interpolation and Boltzmann transport (12 atoms, 8 bands, 4,591 irreducible k-points): 46 s on 32 vCPUs (AMD EPYC).", "Together these used 2.9 vCPU-hours."]}}